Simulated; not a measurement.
{"film": "amorphous In–Ga–Zn oxide (In:Ga:Zn = 5:1:3)", "defect": "an oxygen vacancy", "method": "Plane-wave PAW DFT in VASP 6.6.1, with the potentials In_d, Ga_d_GW, Zn, O and H, at 450 eV, in a periodic amorphous cell of about 72 metal atoms, made self-consistent at the one k-point (¼, ¼, ¼). Each run begins with a rough one in PBEsol, which in a charged cell gives a BRMIX warning, as it starts from neutral atoms. Every run is a single point at a structure that r²SCAN relaxed in our DFT code, in a cell that a learned potential had quenched. A defect's structure is a minimum from a search about one site. It needn't be the lowest there, nor its charge the stable one. The cell has one defect for about 100 O, and a uniform background cancels any charge. Its O are matched to the perfect film's by the least movement, which also names any vacant site, and a distance from the defect is from the nearest of that site and its H. The O K edge is the absorption of X-rays by one O's 1s electron, in the dipole approximation, as the mean of three polarisations. The cell is made self-consistent, without spin, with a whole 1s electron or half of one taken from that O and from the cell, in the meta-GGA r²SCAN or LAK. With that density held, the empty levels are found at four special k-points. A line's energy is its level, plus the cost in total energy of the whole hole in the same functional, plus one constant for each method, which puts crystalline ZnO's highest peak at 537.6 eV, the median of seven published spectra, which span 1.1 eV. Lines are Gaussians, 1 eV wide at half height, and there are no vibrations or excitations of a second electron. Everything is for 528 to 548 eV. The edge is where the cross-section first reaches 0.25 Mb, the mean energy is weighted by it, and a peak is a maximum that stands out by 3% of the highest. An initial-state shift is the depth of r²SCAN's 1s level with no hole, less the mean in the perfect cell. For that, the levels of the half of the atoms that lie furthest from the defect are aligned with the perfect cell's. The O is the hydroxyl's, or at a vacancy the one within 4 Å whose level the vacancy changes most, up or down. It's compared with the O at the same site of the perfect film. A film's spectrum would be the mean over all its O. The initial-state shifts aren't corrected for the charged defect's periodic images or background. In, Ga and Zn count as bonded to O within 2.65, 2.35 and 2.5 Å, and to H within 2.45, 2.2 and 2.25, and H to O within 1.3.", "film's_making": "The film is modelled by 6 cubic, periodic and stoichiometric cells of 168 atoms, with no surface and no hydrogen of their own. A learned potential cooled each from a melt, at 10 K/ps from 1,900 to 700 K, at no pressure. 2 more of this film's cells were dropped for beginning to crystallise. r²SCAN relaxed the cells to zero pressure, though a cube keeps a shear stress of about 1 GPa, and aged them: it put a vacancy (neutral, and +2) or a proton at each O, or a hydride beside each metal atom, relaxed, undid that and relaxed again, and kept any form that was over 0.04 eV lower with no O–O or metal–metal bond. A wider search can still find lower ones. A sputtered or ALD film isn't made so, and its structure may differ.", "known_errors": "At three sites in r²SCAN with a whole hole, a 3×3×3 mesh in place of the four k-points changed the cross-section by 1% on average, and moved the edge and peaks by at most 0.1 eV, though a faint peak can come or go. No larger cell was tried, and no second code has repeated a spectrum.", "lab_check": "Six measured peaks of crystalline β-Ga₂O₃, In₂O₃ and Mg(OH)₂ were compared with our nearest ones. On the scale that we had fixed beforehand, from the highest peaks of ZnO and MgO, r²SCAN's with a whole hole were 1.0 eV off on average, or 30% of the peaks' spacing, which misses our bar of 15%. That matched different peaks of MgO, so after seeing the spectra we set the scale here on ZnO alone. On it the miss is 0.5 eV (15%) with a whole hole in either functional, which is no fresh test. Half a hole does as well on the oxides, but gives no separate first peak in the hydroxide. The heights weren't checked, and we found no measured spectrum of a film like these or of a defect.", "series": "O K edges: oxygen vacancies in amorphous In–Ga–Zn oxide (In:Ga:Zn = 5:1:3)", "cell": {"name": "cell 6, site 143", "atoms_with_no_defect": "In40 Ga8 Zn24 O96", "side_Å": 12.89, "film's_density_g/cm³": 6.31}, "charge": "+2", "metals_about_the_vacant_site_in_the_perfect_film": "In2Zn2", "atoms_within_4_Å_of_the_defect_or_described_below,_by_their_numbers_in_this_cell,_xyz_in_Å": "the vacant site: 0.00 0.00 0.00; O 101: -1.86 -1.15 0.08; In 13: -1.79 0.81 -1.19; In 39: 1.41 0.81 1.85; O 74: 2.21 1.18 0.00; Zn 55: -0.32 -2.41 0.64; O 90: 0.93 -1.43 1.88; O 96: 0.80 0.67 -2.42; O 154: -0.73 2.57 -0.56; Zn 64: 2.27 -0.20 -1.52; Zn 69: 1.06 2.29 -1.30; O 141: -0.16 -2.82 -1.24; O 162: -0.01 0.54 3.35; O 144: -2.43 -0.67 -2.58; Ga 40: -3.48 -0.62 0.79; O 99: -3.56 1.08 -0.07; O 164: 0.94 2.95 2.07; In 2: -2.18 -2.76 -1.74", "about_this_form": ["The perfect film here is a lower form of the cell, to which the search for this defect led.", "The film doesn't go back once this defect is undone, so its changes include a lasting rearrangement."], "O": "atom 74", "is": "the most changed O within 4 Å", "neighbours_(and_how_many_O_each_metal_has)": "In at 2.05 Å (5 O), Zn at 2.05 Å (4 O), Zn at 2.06 Å (4 O), In at 2.16 Å (5 O)", "from_the_defect_Å": 2.5, "in_the_perfect_film": "Zn at 1.92 Å (4 O), In at 2.03 Å (5 O), In at 2.07 Å (6 O)", "moved_from_there_Å": 0.6, "initial-state_shift_in_r²SCAN_eV": 0.95, "of_which_the_change_from_the_perfect_film_eV": 1.33, "absorption_in_the_perfect_film": {"cross-section_in_Mb_at_every_0.5_eV_from_528_eV": {"r²SCAN, whole hole": "0.00 0.00 0.00 0.00 0.02 0.05 0.13 0.29 0.51 0.70 0.82 0.90 0.88 0.82 0.72 0.61 0.51 0.49 0.51 0.51 0.55 0.63 0.69 0.62 0.54 0.52 0.52 0.55 0.53 0.47 0.40 0.35 0.35 0.39 0.43 0.44 0.43 0.43 0.40 0.39 0.39", "r²SCAN, half a hole": "0.00 0.00 0.00 0.02 0.04 0.10 0.19 0.33 0.49 0.66 0.87 0.98 0.99 0.88 0.75 0.67 0.62 0.64 0.66 0.66 0.67 0.76 0.75 0.66 0.62 0.62 0.69 0.73 0.67 0.57 0.46 0.42 0.44 0.46 0.48 0.49 0.49 0.46 0.43 0.44 0.45", "LAK, whole hole": "0.00 0.00 0.00 0.00 0.02 0.07 0.17 0.33 0.54 0.70 0.81 0.87 0.83 0.78 0.71 0.58 0.48 0.48 0.50 0.50 0.54 0.62 0.66 0.57 0.51 0.49 0.49 0.52 0.50 0.46 0.40 0.36 0.37 0.40 0.43 0.43 0.42 0.41 0.39 0.38 0.39"}, "peaks_in_eV_(and_Mb)": {"r²SCAN, whole hole": "533.6 (0.90), 539.0 (0.69), 541.6 (0.55), 545.3 (0.44)", "r²SCAN, half a hole": "533.8 (1.00), 538.7 (0.77), 541.4 (0.73), 545.8 (0.49)", "LAK, whole hole": "533.5 (0.87), 538.9 (0.66), 541.6 (0.52), 545.2 (0.43)"}, "edge_eV": {"r²SCAN, whole hole": 531.39, "r²SCAN, half a hole": 531.23, "LAK, whole hole": 531.27}, "mean_energy_eV": {"r²SCAN, whole hole": 538.68, "r²SCAN, half a hole": 538.77, "LAK, whole hole": 538.64}}, "absorption_with_the_defect": {"cross-section_in_Mb_at_every_0.5_eV_from_528_eV": {"r²SCAN, whole hole": "0.00 0.00 0.00 0.00 0.00 0.01 0.04 0.13 0.37 0.78 1.01 0.97 0.98 1.10 0.95 0.70 0.66 0.65 0.52 0.43 0.42 0.45 0.52 0.62 0.64 0.56 0.52 0.50 0.46 0.41 0.38 0.37 0.37 0.36 0.36 0.36 0.35 0.35 0.37 0.41 0.44", "r²SCAN, half a hole": "0.00 0.00 0.00 0.00 0.00 0.02 0.08 0.19 0.42 0.71 0.93 1.07 1.19 1.22 1.01 0.82 0.84 0.85 0.70 0.56 0.53 0.55 0.64 0.74 0.73 0.70 0.66 0.61 0.56 0.50 0.47 0.45 0.42 0.42 0.42 0.40 0.39 0.39 0.43 0.46 0.45", "LAK, whole hole": "0.00 0.00 0.00 0.00 0.00 0.02 0.06 0.17 0.48 0.87 0.99 0.95 1.00 1.03 0.79 0.62 0.67 0.64 0.49 0.42 0.40 0.43 0.50 0.61 0.62 0.53 0.49 0.47 0.42 0.39 0.36 0.36 0.37 0.36 0.36 0.35 0.34 0.35 0.37 0.42 0.43"}, "peaks_in_eV_(and_Mb)": {"r²SCAN, whole hole": "533.1 (1.01), 534.5 (1.10), 539.8 (0.65)", "r²SCAN, half a hole": "534.3 (1.23), 536.3 (0.86), 539.7 (0.75)", "LAK, whole hole": "532.9 (0.99), 534.3 (1.05), 536.2 (0.68), 539.8 (0.63)"}, "edge_eV": {"r²SCAN, whole hole": 531.81, "r²SCAN, half a hole": 531.65, "LAK, whole hole": 531.68}, "mean_energy_eV": {"r²SCAN, whole hole": 538.43, "r²SCAN, half a hole": 538.53, "LAK, whole hole": 538.36}}, "change_from_the_perfect_film_eV": {"edge": {"r²SCAN, whole hole": 0.42, "r²SCAN, half a hole": 0.43, "LAK, whole hole": 0.41}, "mean energy": {"r²SCAN, whole hole": -0.25, "r²SCAN, half a hole": -0.24, "LAK, whole hole": -0.27}}, "run_times": ["r²SCAN ground state, with core levels and field gradients, in VASP, 2 runs (167 to 168 atoms): 637 to 761 s each on 16 vCPUs (AMD EPYC).", "r²SCAN single point with a core hole, and its absorption at that density, in VASP, 2 runs (167 to 168 atoms): 2,066 to 3,106 s each on 16 vCPUs (AMD EPYC, Intel Xeon).", "r²SCAN single point with half a core hole, and its absorption at that density, in VASP, 2 runs (167 to 168 atoms): 2,177 to 2,206 s each on 16 vCPUs (AMD EPYC, Intel Xeon).", "LAK single point with a core hole, and its absorption at that density, in VASP, 2 runs (167 to 168 atoms): 2,280 to 3,165 s each on 16 vCPUs (AMD EPYC, Intel Xeon).", "LAK ground state, with core levels and field gradients, in VASP, 2 runs (167 to 168 atoms): 720 to 774 s each on 16 vCPUs (Intel Xeon)."]}